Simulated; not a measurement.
{"formula": "KLiPuO3", "space_group": "P2_1/m", "property": "magnetic ground state among collinear orders", "method": {"name": "r²SCAN+U (U = 1 eV on Pu)", "program": "dft", "known_error": "Our tests don't give its error for the magnetic order of a compound of Np or Pu, and it can choose the wrong order, or give one to a crystal that really has none."}, "notes": ["The moments are spins alone, and a site's is that within a sphere whose radius is about 0.4 of its atom's shortest bond.", "A label such as O1 counts that element's sites, in the structure's order.", "The values with spin–orbit coupling rest on a further run, with no atom moved and the spins started along c. All the others leave it out. A small change in an actinide's spin doesn't show that the coupling matters little.", "The moments on plutonium are the spins alone, without the orbital moment, which opposes the spin and is usually as large or larger. The real moments on plutonium, and their order, may be quite different, or they may vanish."], "caution": "Some of these results are doubtful; see the notes after them.", "structure": {"cell": {"a": 7.442, "b": 3.539, "c": 7.55, "beta": 105.15}, "sites": [["K", "2e", 0.252, 0.25, 0.2979], ["Li", "2e", 0.9066, 0.25, 0.4286], ["Pu", "2e", 0.3367, 0.25, 0.8233], ["O", "2e", 0.0505, 0.25, 0.6743], ["O", "2e", 0.6397, 0.25, 0.3497], ["O", "2e", 0.6468, 0.25, 0.9703]], "relaxed_in": "r²SCAN+U (U = 1 eV on Pu)", "starting_structure": "a calculated one from the Alexandria database"}, "values": {"magnetic_order": "ferromagnetic", "kind_of_order_is_decided_in_this_method": false, "net_moment_μB_per_formula_unit": 4.0, "magnetisation_T": 0.49, "site_moments_μB": {"Pu": 3.5, "O1": -0.05, "O2": -0.04, "O3": -0.06}, "with_spin_orbit": {"sizes_of_spin_moments_μB": {"Pu": 3.34}, "net_spin_moment_μB_per_formula_unit": 3.85}, "without_it_on_the_same_k_points": {"sizes_of_spin_moments_μB": {"Pu": 3.5}, "net_spin_moment_μB_per_formula_unit": 4.0}, "list_of_orders": [{"order": "parallel spins", "energy_meV_per_magnetic_atom": 0}, {"order": "spins opposed in none of the Pu–Pu pairs at 3.54 Å, all at 6.25 Å, none at 6.27 Å and all at 7.44 Å", "energy_meV_per_magnetic_atom": 0.1}, {"order": "spins opposed in none of the Pu–Pu pairs at 3.54 Å, none at 6.25 Å, all at 6.27 Å and all at 7.44 Å", "energy_meV_per_magnetic_atom": 0.2}, {"order": "spins opposed in none of the Pu–Pu pairs at 3.54 Å, all at 6.25 Å, all at 6.27 Å and none at 7.44 Å", "energy_meV_per_magnetic_atom": 0.3}, {"order": "spins opposed in all of the Pu–Pu pairs at 3.54 Å, half at 6.25 Å, half at 6.27 Å and none at 7.44 Å", "energy_meV_per_magnetic_atom": 1.5}]}, "ground_state": {"method": "r²SCAN+U", "program": "dft", "energy_above_hull_meV_per_atom": 48}, "notes_on_the_results": {"notes": ["By their coarse meshes of k-points, the list's energies can be several meV off.", "The magnetic order is undecided, since the lowest states are too close to rank with confidence. One of them has opposed spins and no net moment, and the values are for another.", "No state is clearly lower than this one, of those found from 11 collinear starts. The list's distances and energies, per Pu, are from rougher runs with fewer k-points, on the structure relaxed from parallel spins. With the two compared states relaxed and with the full k-points, the best other state (spins opposed in half of the pairs at 3.54 Å, 1/4 at 6.25 Å, 1/4 at 6.27 Å and none at 7.44 Å) lies 0.4 meV per Pu lower. That is so slight that parallel spins are shown by convention. The gap depends on the order: in r²SCAN+U and on the same k-points, another state, with opposed spins and no net moment, has a gap that is 0.45 eV wider. In the rougher runs, an opposed order at +1.5 meV per Pu has a gap in r²SCAN+U that is 0.55 eV wider than parallel spins'. The list leaves out further states, from +0.3 up.", "The electrons with a U may settle in several states, and this is the lowest that a search found in this cell."]}}